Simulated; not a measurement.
{"fragment": "CH3NH2", "formula": "CH5N", "face": "Mo(321)", "about": "Part of a network of reactions for the thermal atomic layer deposition of Mo on itself. The slab was cut from the crystal at rev-vdW-DF2's lattice (a = 3.149 Å), and is 8.2 Å thick, with its lowest 45% of atoms held. It has narrow (110) terraces, between close-packed steps. In rev-vdW-DF2's tests of this slab with Cl, CO and an adatom, a finer k-mesh than the energies' moved an energy of adsorption by up to 0.02 eV (0.9%), a wider cell (where the site was the same) by 0.010 eV (0.5%), and more held layers by 0.007 eV (0.4%), where the percentages are of those energies' mean size.", "method": "Plane-wave PAW DFT. rev-vdW-DF2 made the structures and vibrations, from starts that learned potentials proposed, and r²SCAN+rVV10, optB88-vdW and RPBE are single points on those structures. optB88-vdW is close kin to rev-vdW-DF2, so their agreement shows little, and RPBE has no dispersion, so it binds large fragments too weakly. A star marks what is adsorbed. Each fragment is alone in its cell on a clean face, where a film that grows is crowded and rough. Energies are electronic, with no zero-point energy unless they say so. The slab is Mo66, with its lowest 30 atoms held, in a cell of 1.11 nm² by 25 Å, with a dipole correction. Its k-mesh is 2×2 shifted for structures and 3×3 for energies, which are extrapolated from a Gaussian smearing of 0.2 eV. Each energy had a search for lower electronic states. rev-vdW-DF2's also tested for a magnet, and the other methods have spin only where it found one. Free molecules and solids were relaxed in rev-vdW-DF2 too, in cells and meshes of their own, and each method has one cutoff for them and the slab. Atoms count as bonded within 1.22 times the sum of their covalent radii plus 0.1 Å, and hollows of different stacking aren't told apart. Wavenumbers are with the slab held still, so by the reduced mass the stretch of a bond to one of its atoms is too low, by up to about half where that atom is much the lighter.", "search": "The learned potential PET-MAD relaxed 40 starts, which were made by docking it at random sites. It then tried 16 changes to the lowest. Another learned potential relaxed 96 more starts. DFT relaxed 5 of the proposed structures.", "known_errors": ["Against 9 binding energies of H, O and small molecules on Ru, Rh and Ir, derived from measurements, the mean absolute error was 0.33 eV (29% of the mean size) in rev-vdW-DF2, 0.49 (43%) in r²SCAN+rVV10, 0.33 (29%) in optB88-vdW and 0.29 (25%) in RPBE. In rev-vdW-DF2, all of them were too strong. RPBE's error is mostly that of NH₃ and two alkanes, which it binds too weakly or not at all. In rev-vdW-DF2, 7 differences between them of over 0.2 eV (0.61 on average) were 25% off, and 100% had the right sign. So rev-vdW-DF2 missed our pass mark (0.2 eV and 25%, with differences under 50% off and 85% right in sign). Trends between faces are barely tested. No measured case had a halogen, a precursor or a large ligand, or was on Mo or a compound.", "A random 75 early fragments were searched again, about three times as hard and from another seed. In rev-vdW-DF2 that found a state over 0.1 eV lower (3% of a mean formation energy) in 6 of them, by at most 0.8 eV. The larger ones among them had had about 50 to 65 starts on PET-MAD, where later ones have 112."], "adsorption_energy_eV": {"reaction": "CH3NH2(g) → CH3NH2*", "rev-vdW-DF2": -1.36, "r²SCAN+rVV10": -1.49, "optB88-vdW": -1.39, "RPBE": -0.78, "range": "0.71 eV, 57% of their mean size (0.13 eV without RPBE)", "signs": "agree"}, "formation_energy_eV": {"reaction": "CH4(g) + NH3(g) → CH3NH2* + H2(g)", "rev-vdW-DF2": -0.33, "r²SCAN+rVV10": -0.34, "optB88-vdW": -0.36, "RPBE": 0.38, "range": "0.74 eV, 210% of their mean size (0.03 eV without RPBE)", "signs": "differ, but only by RPBE's"}, "desorption": {"about": "Whole, by detailed balance with an ideal gas, assuming that every collision sticks with no barrier, on 15 sites a nm². It may react sooner. The adsorbate's atoms vibrate harmonically on a rigid slab, with imaginary modes and those under 50 cm⁻¹ raised to that, which understates the entropy of what is loosely bound.", "°C": [200, 300, 400], "rev-vdW-DF2_zero_point_change_on_adsorbing_eV": 0.07, "free_energy_of_adsorption_at_10_Pa_eV": {"rev-vdW-DF2": [-0.15, 0.08, 0.32], "r²SCAN+rVV10": [-0.28, -0.04, 0.19], "optB88-vdW": [-0.17, 0.06, 0.3], "RPBE": [0.43, 0.66, 0.9]}, "log10_rate_constant_per_s": {"rev-vdW-DF2": [2.5, 4.9, 6.5], "r²SCAN+rVV10": [1.2, 3.7, 5.5], "optB88-vdW": [2.3, 4.7, 6.3], "RPBE": [8.7, 10.0, 10.8], "range": [7.5, 6.3, 5.3], "range_without_RPBE": [1.3, 1.2, 1.0]}}, "in_rev-vdW-DF2": {"bonded": "N to 1 Mo", "bonds_to_the_slab_Å": {"N5–Mo(s)": [2.28]}, "own_bonds_Å": {"C1–H2": 1.1, "C1–H3": 1.1, "C1–H4": 1.1, "C1–N5": 1.49, "N5–H6": 1.03, "N5–H7": 1.03}, "bader_charge_e": 0.03, "bader_charges_e": {"C1": 0.29, "H2": 0.04, "H3": 0.01, "H4": 0.01, "N5": -1.05, "H6": 0.37, "H7": 0.36}, "work_function_eV": {"clean": 4.45, "with_it": 3.71}, "d_band_centre_of_the_bonded_atoms_when_clean_eV": -0.15, "largest_move_of_a_slab_atom_Å": 0.13, "wavenumbers_cm-1": "44 66 80 176 206 326 515 951 970 989 1171 1288 1398 1443 1447 1564 2929 3004 3027 3278 3380", "structure_Å": "C1 0.00 0.00 2.88; H2 0.88 0.16 2.24; H3 0.12 0.55 3.82; H4 -0.09 -1.07 3.09; N5 -1.20 0.45 2.12; H6 -1.10 1.44 1.86; H7 -2.03 0.39 2.72; Mo(s) -1.60 -0.51 0.09"}, "run_times": ["a search for a fragment's poses with the learned potential PET-MAD (73 atoms): 157 s on 16 vCPUs (AMD EPYC).", "relaxations with a learned potential, and not DFT (73 atoms): 17 s on one shared H100.", "rev-vdW-DF2 relaxation of a slab, 6 runs (66 to 73 atoms): 29 to 520 s each on 16 vCPUs (AMD EPYC, Intel Xeon).", "rev-vdW-DF2 single point on a slab, with a search for lower electronic states, 3 runs (66 to 73 atoms): 16 to 490 s each on 16 vCPUs (AMD EPYC, Intel Xeon).", "r²SCAN+rVV10 single point on a slab, with a search for lower electronic states, 2 runs (66 to 73 atoms): 117 to 529 s each on 16 vCPUs (AMD EPYC, Intel Xeon).", "optB88-vdW single point on a slab, with a search for lower electronic states, 2 runs (66 to 73 atoms): 36 to 79 s each on 16 vCPUs (AMD EPYC, Intel Xeon).", "RPBE single point on a slab, with a search for lower electronic states, 2 runs (66 to 73 atoms): 34 to 189 s each on 16 vCPUs (AMD EPYC, Intel Xeon).", "rev-vdW-DF2 force constants of an adsorbate by finite differences in the DFT code, 2 runs (73 atoms): 227 to 1,067 s each on 16 vCPUs (AMD EPYC, Intel Xeon)."]}